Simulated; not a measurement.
{"formula": "C6H4N2S2", "space_group": "P2_1/c", "property": "refractive index and optical absorption", "method": {"name": "r²SCAN+rVV10 by independent particles, moved to HSE06's gap, without excitons, local fields, phonons or spin–orbit coupling", "program": "dft", "known_error": "In our tests on three crystals of molecules or rare-gas atoms the refractive index was 6 to 9% too high, partly because their relaxed cells are denser than the measured ones."}, "notes": ["Local fields, which are strong in a molecule or a molecular ion, would lower the index most along its bonds, and can halve the birefringence.", "The onsets rest on HSE06's gap, which is too narrow in such crystals, and leave out excitons, which lower a real edge and so take back much of that error, or reverse it. In our two tests, that gap lay 0.3 and 0.4 eV above the measured edge of absorption.", "Coordinates of k are in the reciprocal axes of the conventional cell.", "The remaining notes are on the crystal's structure and ground state.", "In a crystal of molecules, the gap in r²SCAN+rVV10 was typically 35 to 45% narrower than by G₀W₀ in our tests."], "structure": {"cell": {"a": 8.627, "b": 3.748, "c": 12.848, "beta": 126.96}, "sites": [["C", "4e", 0.0769, 0.0669, 0.4988], ["C", "4e", 0.0824, 0.105, 0.3945], ["C", "4e", 0.3751, 0.1936, 0.0463], ["H", "4e", 0.037, 0.5364, 0.2049], ["H", "4e", 0.481, 0.5856, 0.4079], ["N", "4e", 0.2504, 0.2388, 0.4221], ["S", "4e", 0.2942, 0.2137, 0.6375]], "relaxed_in": "r²SCAN+rVV10", "starting_structure": "a measured one from the Crystallography Open Database"}, "values": {"refractive_index_at_long_wavelengths": 1.96, "electronic_permittivity": 3.86, "refractive_index_at_589_nm": 2.06, "refractive_index_at_589_nm_by_polarisation": {"along b": 1.71, "at 56° from c": 2.08, "at 19° from a": 2.34}, "birefringence_at_long_wavelengths": 0.504, "birefringence_at_589_nm": 0.628, "abbe_number": 12, "onset_of_direct_absorption_at_1_per_μm_eV": 3.4, "onset_above_band_gap_eV": 0.02, "onset_of_direct_absorption_at_10_per_μm_eV": 3.43, "direct_absorption_at_589_nm_per_μm": 0, "efficiency_of_an_ideal_solar_cell_0.5_μm_thick_by_direct_absorption_percent": 1.7}, "ground_state": {"method": "r²SCAN+rVV10", "program": "dft", "energy_above_hull_meV_per_atom": 270, "magnetic_order": "none"}, "notes_on_the_results": {"notes": ["Every transition is moved up by 0.70 eV, which makes the least direct gap 3.40 eV, as in HSE06. That is also its band gap, to within 0.02 eV.", "The transition across r²SCAN+rVV10's least direct gap, at the zone-boundary point k = (0.5, 0.5, −0.5), is allowed: its Kane energy 2|p|²/m is 1.17 eV, as a mean over polarisations. Several states lie at each end, and the Kane energy is summed over those at one end.", "Some polarisation reaches 1 per μm at 3.40 eV, and at 3.72 eV all of them do, a spread of 0.32 eV. The first polarisation lies at 6° from a and the last nearly perpendicular to the ab plane, 89° apart.", "Up to 10 eV, the mean ε₂, smoothed by 0.1 eV, has peaks of 4.6 at 4.1 eV, 4.4 at 6.2 eV, 5.5 at 7.4 eV and 3.7 at 8.8 eV.", "The remaining notes are on the crystal's structure and ground state.", "Its volume ends 6% smaller than in the measured structure from which it began. The calculation leaves out thermal and zero-point expansion."]}, "run_times": {"this_property": ["HSE06 single point with band energies (28 atoms, 30 k-points, bands at 7 k-points): 19 s on 16 vCPUs (AMD EPYC).", "r²SCAN+rVV10 single point with independent-particle optics (28 atoms, 56 k-points, 28-point k-mesh for the optics, 126 bands, k·p interpolation between the k-points): 16 s on 16 vCPUs (AMD EPYC).", "r²SCAN+rVV10 single point with independent-particle optics (28 atoms, 56 k-points, 1 k-point for the optics, 42 empty bands): 13 s on 16 vCPUs (AMD EPYC).", "Together these used 13 vCPU-minutes."]}}